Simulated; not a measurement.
{"formula": "YPt3", "space_group": "Pm-3m", "property": "relaxed structure and ground state", "method": {"name": "r²SCAN", "program": "ABINIT 10.8.3", "in_general": "The crystal is relaxed with density functional theory in ABINIT, a plane-wave PAW code, using r²SCAN, a meta-GGA functional, with spin. DFT starts from a learned potential's guess (PET-MAD or PET-OMat) where that lies near the starting structure, and from the starting structure too where the guess goes far. A few collinear magnetic orders are tried wherever a moment survives, and the relaxation keeps the starting symmetry unless such an order lowers it. All this is at 0 K, for perfectly ordered crystals, without zero-point energy, spin–orbit coupling, a Hubbard U or long-range dispersion forces. ABINIT's PAW files are the JTH set, which was made with PBE."}, "structure": {"cell": {"a": 4.1}, "sites": [["Y", "1a", 0, 0, 0], ["Pt", "3c", 0, 0.5, 0.5]], "relaxed_in": "r²SCAN", "starting_structure": "a measured one from the Crystallography Open Database", "before_relaxation": {"space_group": "Pm-3m", "cell": {"a": 4.069}, "sites": [["Y", "1a", 0, 0, 0], ["Pt", "3c", 0, 0.5, 0.5]]}}, "values": {"volume_Å3_per_atom": 17.23, "density_g_per_cm3": 16.24, "formation_energy_eV_per_atom": -1.07, "band_gap_eV": 0.0, "magnetic_order": "none"}, "measured": ["Measured at an unlisted temperature: a = 4.069 Å (Erdmann and Keller, Journal of Solid State Chemistry 7, 40, 1973; COD 1537937). The relaxed volume is 2.3% larger."], "notes_on_the_results": {"notes": ["Relaxed YPt₃: space group Pm-3m, 4 atoms in the primitive cell, 17.23 Å³ per atom, 16.24 g/cm³", "Neighbours: Y has 12 Pt at 2.90 Å [cuboctahedron]. Pt has 4 Y at 2.90 Å and 8 Pt at 2.90 Å [cuboctahedron].", "Formation energy: −1.070 eV per atom, from hcp Y (space group P6_3/mmc, ferromagnetic in r²SCAN, unlike the real metal; the moments lower it by about 40 meV per atom) and fcc Pt (space group Fm-3m).", "Magnetism: no moments. No lower state came from starting with parallel spins.", "Band gap (r²SCAN): none, so it is a metal. The density of states at the Fermi level, averaged over about 0.1 eV, is 0.72 per eV per atom."]}, "run_times": {"this_calculation": ["ABINIT, r²SCAN single point, 3 runs (4 atoms, light settings): from 40 s (500 k-points) to 65 s (500 k-points, spin-polarised) on 16 vCPUs (Intel Xeon), summing to 2.6 min.", "The learned potential PET-OMat, finite-difference Hessian to precondition DFT's relaxation, 2 runs (4 atoms): 9 to 11 s each on 4 vCPUs (AMD EPYC).", "ABINIT, r²SCAN relaxation, 2 runs (4 atoms, 2 steps): 1.8 min (250 k-points) and 2.3 min (1,458 k-points) on 16 vCPUs (Intel Xeon).", "ABINIT, r²SCAN single point with band energies (4 atoms, 686 k-points, bands at 78 k-points): 77 s on 16 vCPUs (Intel Xeon).", "Together these used 2.1 vCPU-hours."]}}